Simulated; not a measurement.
{"formula": "NaAg2GeF8", "space_group": "P2/m", "property": "altermagnetism and spin splitting", "method": {"name": "r²SCAN+rVV10", "program": "dft", "known_error": "Its classing of a given order agreed with a second analysis for all 137 antiferromagnets in our tests, so it is as sure as the calculated order and structure."}, "notes": ["These values belong to the calculated collinear order, which may well not be the real one, and another order would have others.", "In the calculated order, spins are opposed in all of the Ag–Ag pairs at 3.34 Å and in none at 3.46 Å. The real crystal's pattern can be another.", "The remaining notes are on the crystal's structure and ground state.", "Without a U, the gap in r²SCAN+rVV10 of a compound with moments on an open d shell can be several times too narrow.", "r²SCAN+rVV10 can choose the wrong magnetic order, or give one to a crystal that really has none."], "caution": "The crystal's structure or ground state is in some doubt; see the notes after the results.", "values": {"is_altermagnet": false, "largest_spin_moment_within_a_sphere_μB": 0.3}, "structure": {"cell": {"a": 4.849, "b": 6.799, "c": 5.084, "beta": 95.42}, "sites": [["Na", "1a", 0, 0, 0], ["Ag", "2l", 0.5, 0.2546, 0.5], ["Ge", "1b", 0, 0.5, 0], ["F", "2m", 0.3741, 0, 0.2651], ["F", "2n", 0.3278, 0.5, 0.214], ["F", "4o", 0.1251, 0.3097, 0.7986]], "relaxed_in": "r²SCAN+rVV10", "starting_structure": "a calculated one from the Alexandria database"}, "ground_state": {"method": "r²SCAN+rVV10", "program": "dft", "energy_above_hull_meV_per_atom": 57, "magnetic_order": "antiferromagnetic", "kind_of_order_is_decided_in_this_method": false}, "notes_on_the_results": {"notes": ["It isn't an altermagnet, since a translation takes one spin's atoms to the other's, which makes the two spins' bands the same at every k-point. None of the orders that were searched is one.", "The remaining notes are on the crystal's structure and ground state.", "The crystal's relaxation moved far from the starting structure.", "The magnetic order is undecided, since the lowest states are too close to rank with confidence.", "The gap depends on the order: in r²SCAN+rVV10 and on the same k-points, another state, with a net moment of 1.0 μB per formula unit, has a gap that is 0.20 eV narrower."]}}